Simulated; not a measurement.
{"formula": "Cs2CaH4", "space_group": "I4/mmm", "property": "effective masses", "method": {"name": "r²SCAN without spin–orbit coupling or phonons, as the bare bands' conductivity masses, averaged over each edge's carriers at 300 K", "program": "The DFT code and BoltzTraP2 26.3.1", "known_error": "In our tests against HSE06 with spin–orbit coupling, r²SCAN's mean masses were 8% off for the electrons of 12 semiconductors and 13% off for the holes of nine, which were mostly too light."}, "notes": ["A carrier's mass is the harmonic mean over directions.", "The distance to the next band is the least at one k-point, among the states within 0.1 eV of the edge.", "Coordinates of k are in the reciprocal axes of the conventional cell.", "The remaining notes are on the crystal's structure and ground state.", "The gap in r²SCAN is typically 20 to 30% too narrow, by our tests."], "structure": {"cell": {"a": 4.59, "c": 15.526}, "sites": [["Cs", "4e", 0, 0, 0.352], ["Ca", "2a", 0, 0, 0], ["H", "4c", 0, 0.5, 0], ["H", "4e", 0, 0, 0.1481]], "relaxed_in": "r²SCAN", "starting_structure": "a calculated one from the Materials Project"}, "values": {"electron_mass_mₑ": 0.71, "electron_masses_by_direction_mₑ": {"in the ab plane": 0.48, "along c": 15}, "electron_density_of_states_mass_mₑ": 2.4, "effective_density_of_conduction_states_at_300_K_per_cm3": 9e+19, "conduction_bottom_at": "near k = (0.5, 0, 0)", "distance_to_the_next_conduction_band_eV": 0.81, "hole_mass_mₑ": 1.4, "hole_masses_by_direction_mₑ": {"in the ab plane": 0.99, "along c": 8.9}, "hole_density_of_states_mass_mₑ": 3.7, "effective_density_of_valence_states_at_300_K_per_cm3": 1.8e+20, "valence_top_at": "zone-boundary point k = (0.5, 0, 0.5)", "distance_to_the_next_valence_band_eV": 0.18}, "ground_state": {"method": "r²SCAN", "program": "dft", "energy_above_hull_meV_per_atom": 0, "magnetic_order": "none"}, "run_times": {"this_property": ["r²SCAN single point with band energies, 3 runs (7 atoms, 75 k-points): from 4 s (bands at 1 k-point) to 12 s (bands at 169 k-points) on 4 vCPUs, summing to 23 s.", "r²SCAN single point with band energies, 3 runs (7 atoms, 75 k-points): from 5 s (bands at 208 k-points) to 6 s (bands at 320 k-points) on 16 vCPUs, summing to 16 s.", "BoltzTraP2, band interpolation and Boltzmann transport (7 atoms, 3 bands, 401 irreducible k-points): 5 s on 4 vCPUs (AMD EPYC).", "Together these used 6.1 vCPU-minutes."]}}